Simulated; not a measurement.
{"formula": "Ca6Al7O16", "space_group": "I-43d", "property": "shifts of the vibrations at Γ with pressure", "method": {"name": "harmonic modes at Γ, from force constants by perturbation theory in r²SCAN, in cells with 2% less and more volume, with the shape and atoms relaxed", "program": "The DFT code, with our own scripts for the modes and their slopes", "known_error": "In our only test on a metal, Sb, the slope was nearly twice the measured one, while in 14 insulators without moments, half of 62 measured slopes, all under 10 cm⁻¹ per GPa, were met within 0.4."}, "notes": ["A Grüneisen parameter is −d ln ν/d ln V, and a slope is that times the frequency over the bulk modulus, both at zero pressure and 0 K.", "In our tests, two codes' Grüneisen parameters differed by up to 0.15 for lines above 170 cm⁻¹, and mostly by up to 0.4 for those from 90 to 150, and none under 90 was compared. For a line near 90 cm⁻¹ that pressure softens fast, they were −5.9 and −4.4.", "In our tests on 20 non-magnetic metals in r²SCAN, 1.5 times the k-points along each axis changed the highest line's Grüneisen parameter by 3% or less in 18, and by 10 and 14% in the other two.", "The k-points can move a metal's low modes far: in our tests a denser mesh raised one by half in one metal, and made a large imaginary one real in another."], "caution": "Some of these results are doubtful; see the notes after them.", "values": {"highest_mode_slope_cm-1_per_GPa": 8.5, "highest_mode_gruneisen_parameter": 0.96, "least_gruneisen_parameter_of_modes_from_50_cm-1": -2.8, "modes": [{"frequency_cm-1": 101, "symmetry": "T1", "allowed_in": "neither Raman nor infrared", "gruneisen_parameter": -2.8, "slope_cm-1_per_GPa": -2.7, "kinetic_energy_and_motion": "O 46%, Ca 38%, Al 16%"}, {"frequency_cm-1": 131, "symmetry": "T2", "allowed_in": "Raman and infrared", "gruneisen_parameter": 0.4, "slope_cm-1_per_GPa": 0.5, "kinetic_energy_and_motion": "O 41%, Ca 41%, Al 19%"}, {"frequency_cm-1": 136, "symmetry": "T2", "allowed_in": "Raman and infrared", "gruneisen_parameter": 0.1, "slope_cm-1_per_GPa": 0.2, "kinetic_energy_and_motion": "O 47%, Ca 34%, Al 19%"}, {"frequency_cm-1": 140, "symmetry": "A1", "allowed_in": "Raman", "gruneisen_parameter": 0.5, "slope_cm-1_per_GPa": 0.7, "kinetic_energy_and_motion": "Ca 68%, O 20%"}, {"frequency_cm-1": 149, "symmetry": "T1", "allowed_in": "neither Raman nor infrared", "gruneisen_parameter": -0.5, "slope_cm-1_per_GPa": -0.7, "kinetic_energy_and_motion": "Ca 54%, O 31%"}, {"frequency_cm-1": 153, "symmetry": "E", "allowed_in": "Raman", "gruneisen_parameter": -0.1, "slope_cm-1_per_GPa": -0.1, "kinetic_energy_and_motion": "Ca 62%, O 21%, Al 16%"}, {"frequency_cm-1": 154, "symmetry": "T1", "allowed_in": "neither Raman nor infrared", "gruneisen_parameter": 0.1, "slope_cm-1_per_GPa": 0.2, "kinetic_energy_and_motion": "Ca 46%, O 42%"}, {"frequency_cm-1": 167, "symmetry": "E", "allowed_in": "Raman", "gruneisen_parameter": 0.3, "slope_cm-1_per_GPa": 0.5, "kinetic_energy_and_motion": "Ca 72%, O 23%"}, {"frequency_cm-1": 167, "symmetry": "A2", "allowed_in": "neither Raman nor infrared", "gruneisen_parameter": 0.3, "slope_cm-1_per_GPa": 0.5, "kinetic_energy_and_motion": "Ca 90%"}, {"frequency_cm-1": 170, "symmetry": "T1", "allowed_in": "neither Raman nor infrared", "gruneisen_parameter": -0.29, "slope_cm-1_per_GPa": -0.5, "kinetic_energy_and_motion": "Ca 45%, O 37%, Al 18%"}, {"frequency_cm-1": 172, "symmetry": "T2", "allowed_in": "Raman and infrared", "gruneisen_parameter": 1.49, "slope_cm-1_per_GPa": 2.4, "kinetic_energy_and_motion": "Ca 86%"}, {"frequency_cm-1": 179, "symmetry": "T2", "allowed_in": "Raman and infrared", "gruneisen_parameter": 1.28, "slope_cm-1_per_GPa": 2.2, "kinetic_energy_and_motion": "O 41%, Ca 36%, Al 23%"}, {"frequency_cm-1": 180, "symmetry": "T1", "allowed_in": "neither Raman nor infrared", "gruneisen_parameter": 1.49, "slope_cm-1_per_GPa": 2.6, "kinetic_energy_and_motion": "Ca 73%, O 20%"}, {"frequency_cm-1": 198, "symmetry": "T1", "allowed_in": "neither Raman nor infrared", "gruneisen_parameter": 1.11, "slope_cm-1_per_GPa": 2.1, "kinetic_energy_and_motion": "Ca 52%, O 45%"}, {"frequency_cm-1": 210, "symmetry": "T2", "allowed_in": "Raman and infrared", "gruneisen_parameter": 0.97, "slope_cm-1_per_GPa": 1.9, "kinetic_energy_and_motion": "Ca 49%, O 43%"}, {"frequency_cm-1": 220, "symmetry": "T2", "allowed_in": "Raman and infrared", "gruneisen_parameter": 0.03, "slope_cm-1_per_GPa": 0.1, "kinetic_energy_and_motion": "O 65%, Ca 19%, Al 17%"}, {"frequency_cm-1": 221, "symmetry": "E", "allowed_in": "Raman", "gruneisen_parameter": 1.05, "slope_cm-1_per_GPa": 2.2, "kinetic_energy_and_motion": "O 42%, Ca 30%, Al 29%"}, {"frequency_cm-1": 226, "symmetry": "T1", "allowed_in": "neither Raman nor infrared", "gruneisen_parameter": 1.86, "slope_cm-1_per_GPa": 4.0, "kinetic_energy_and_motion": "Ca 67%, O 28%"}, {"frequency_cm-1": 233, "symmetry": "T1", "allowed_in": "neither Raman nor infrared", "gruneisen_parameter": 0.58, "slope_cm-1_per_GPa": 1.3, "kinetic_energy_and_motion": "O 46%, Al 30%, Ca 23%"}, {"frequency_cm-1": 235, "symmetry": "E", "allowed_in": "Raman", "gruneisen_parameter": 1.83, "slope_cm-1_per_GPa": 4.1, "kinetic_energy_and_motion": "O 70%, Ca 20%"}, {"frequency_cm-1": 245, "symmetry": "A1", "allowed_in": "Raman", "gruneisen_parameter": 0.58, "slope_cm-1_per_GPa": 1.4, "kinetic_energy_and_motion": "O 51%, Ca 31%, Al 18%"}, {"frequency_cm-1": 251, "symmetry": "E", "allowed_in": "Raman", "gruneisen_parameter": 0.58, "slope_cm-1_per_GPa": 1.4, "kinetic_energy_and_motion": "O 75%"}, {"frequency_cm-1": 257, "symmetry": "T2", "allowed_in": "Raman and infrared", "gruneisen_parameter": 1.99, "slope_cm-1_per_GPa": 4.9, "kinetic_energy_and_motion": "Ca 63%, O 34%"}, {"frequency_cm-1": 259, "symmetry": "T2", "allowed_in": "Raman and infrared", "gruneisen_parameter": 1.78, "slope_cm-1_per_GPa": 4.4, "kinetic_energy_and_motion": "O 55%, Ca 42%"}, {"frequency_cm-1": 265, "symmetry": "A2", "allowed_in": "neither Raman nor infrared", "gruneisen_parameter": 0.78, "slope_cm-1_per_GPa": 2.0, "kinetic_energy_and_motion": "O 61%, Al 34%"}, {"frequency_cm-1": 273, "symmetry": "T2", "allowed_in": "Raman and infrared", "gruneisen_parameter": 1.96, "slope_cm-1_per_GPa": 5.1, "kinetic_energy_and_motion": "Ca 46%, O 45%"}, {"frequency_cm-1": 273, "symmetry": "T1", "allowed_in": "neither Raman nor infrared", "gruneisen_parameter": 1.88, "slope_cm-1_per_GPa": 4.9, "kinetic_energy_and_motion": "O 77%"}, {"frequency_cm-1": 280, "symmetry": "T1", "allowed_in": "neither Raman nor infrared", "gruneisen_parameter": 0.81, "slope_cm-1_per_GPa": 2.1, "kinetic_energy_and_motion": "O 71%, Ca 15%"}, {"frequency_cm-1": 292, "symmetry": "T2", "allowed_in": "Raman and infrared", "gruneisen_parameter": 0.71, "slope_cm-1_per_GPa": 2.0, "kinetic_energy_and_motion": "O 76%"}, {"frequency_cm-1": 297, "symmetry": "A2", "allowed_in": "neither Raman nor infrared", "gruneisen_parameter": 0.83, "slope_cm-1_per_GPa": 2.3, "kinetic_energy_and_motion": "O 81%, Al 17%"}, {"frequency_cm-1": 299, "symmetry": "A1", "allowed_in": "Raman", "gruneisen_parameter": 1.03, "slope_cm-1_per_GPa": 2.9, "kinetic_energy_and_motion": "O 99%"}, {"frequency_cm-1": 302, "symmetry": "T1", "allowed_in": "neither Raman nor infrared", "gruneisen_parameter": 1.26, "slope_cm-1_per_GPa": 3.6, "kinetic_energy_and_motion": "O 57%, Al 23%, Ca 20%"}, {"frequency_cm-1": 305, "symmetry": "E", "allowed_in": "Raman", "gruneisen_parameter": 0.7, "slope_cm-1_per_GPa": 2.0, "kinetic_energy_and_motion": "O 79%, Al 20%"}, {"frequency_cm-1": 332, "symmetry": "T2", "allowed_in": "Raman and infrared", "gruneisen_parameter": 0.91, "slope_cm-1_per_GPa": 2.9, "kinetic_energy_and_motion": "O 66%, Al 22%"}, {"frequency_cm-1": 333, "symmetry": "T1", "allowed_in": "neither Raman nor infrared", "gruneisen_parameter": 1.81, "slope_cm-1_per_GPa": 5.8, "kinetic_energy_and_motion": "O 45%, Al 31%, Ca 24%"}, {"frequency_cm-1": 345, "symmetry": "E", "allowed_in": "Raman", "gruneisen_parameter": 0.04, "slope_cm-1_per_GPa": 0.1, "kinetic_energy_and_motion": "O 92%"}, {"frequency_cm-1": 345, "symmetry": "T2", "allowed_in": "Raman and infrared", "gruneisen_parameter": 1.17, "slope_cm-1_per_GPa": 3.9, "kinetic_energy_and_motion": "O 49%, Al 33%, Ca 18%"}, {"frequency_cm-1": 364, "symmetry": "T1", "allowed_in": "neither Raman nor infrared", "gruneisen_parameter": 1.41, "slope_cm-1_per_GPa": 4.9, "kinetic_energy_and_motion": "O 65%, Ca 19%, Al 15%"}, {"frequency_cm-1": 371, "symmetry": "T1", "allowed_in": "neither Raman nor infrared", "gruneisen_parameter": 0.13, "slope_cm-1_per_GPa": 0.5, "kinetic_energy_and_motion": "O 75%, Al 21%"}, {"frequency_cm-1": 377, "symmetry": "E", "allowed_in": "Raman", "gruneisen_parameter": 0.24, "slope_cm-1_per_GPa": 0.9, "kinetic_energy_and_motion": "O 75%, Al 25%"}, {"frequency_cm-1": 384, "symmetry": "T2", "allowed_in": "Raman and infrared", "gruneisen_parameter": 0.23, "slope_cm-1_per_GPa": 0.9, "kinetic_energy_and_motion": "O 57%, Al 41%"}, {"frequency_cm-1": 396, "symmetry": "T1", "allowed_in": "neither Raman nor infrared", "gruneisen_parameter": 0.65, "slope_cm-1_per_GPa": 2.4, "kinetic_energy_and_motion": "O 75%, Al 24%"}, {"frequency_cm-1": 400, "symmetry": "A2", "allowed_in": "neither Raman nor infrared", "gruneisen_parameter": 0.48, "slope_cm-1_per_GPa": 1.8, "kinetic_energy_and_motion": "O 54%, Al 43%"}, {"frequency_cm-1": 420, "symmetry": "T2", "allowed_in": "Raman and infrared", "gruneisen_parameter": 1.04, "slope_cm-1_per_GPa": 4.2, "kinetic_energy_and_motion": "O 73%, Al 22%"}, {"frequency_cm-1": 421, "symmetry": "E", "allowed_in": "Raman", "gruneisen_parameter": 0.99, "slope_cm-1_per_GPa": 4.0, "kinetic_energy_and_motion": "O 81%, Al 18%"}, {"frequency_cm-1": 430, "symmetry": "T2", "allowed_in": "Raman and infrared", "gruneisen_parameter": 0.61, "slope_cm-1_per_GPa": 2.5, "kinetic_energy_and_motion": "O 63%, Al 34%"}, {"frequency_cm-1": 472, "symmetry": "T1", "allowed_in": "neither Raman nor infrared", "gruneisen_parameter": 1.07, "slope_cm-1_per_GPa": 4.8, "kinetic_energy_and_motion": "O 67%, Al 31%"}, {"frequency_cm-1": 497, "symmetry": "E", "allowed_in": "Raman", "gruneisen_parameter": 1.22, "slope_cm-1_per_GPa": 5.8, "kinetic_energy_and_motion": "O 58%, Al 42%"}, {"frequency_cm-1": 512, "symmetry": "A1", "allowed_in": "Raman", "gruneisen_parameter": 0.85, "slope_cm-1_per_GPa": 4.2, "kinetic_energy_and_motion": "O 71%, Al 29%"}, {"frequency_cm-1": 561, "symmetry": "T1", "allowed_in": "neither Raman nor infrared", "gruneisen_parameter": 1.04, "slope_cm-1_per_GPa": 5.5, "kinetic_energy_and_motion": "Al 54%, O 44%"}, {"frequency_cm-1": 561, "symmetry": "T2", "allowed_in": "Raman and infrared", "gruneisen_parameter": 0.97, "slope_cm-1_per_GPa": 5.2, "kinetic_energy_and_motion": "O 61%, Al 38%"}, {"frequency_cm-1": 572, "symmetry": "A2", "allowed_in": "neither Raman nor infrared", "gruneisen_parameter": 0.88, "slope_cm-1_per_GPa": 4.8, "kinetic_energy_and_motion": "O 70%, Al 30%"}, {"frequency_cm-1": 591, "symmetry": "T1", "allowed_in": "neither Raman nor infrared", "gruneisen_parameter": 0.98, "slope_cm-1_per_GPa": 5.5, "kinetic_energy_and_motion": "Al 71%, O 29%; stretches Al–O"}, {"frequency_cm-1": 593, "symmetry": "T2", "allowed_in": "Raman and infrared", "gruneisen_parameter": 1.05, "slope_cm-1_per_GPa": 5.9, "kinetic_energy_and_motion": "Al 71%, O 28%; stretches Al–O"}, {"frequency_cm-1": 609, "symmetry": "T2", "allowed_in": "Raman and infrared", "gruneisen_parameter": 0.79, "slope_cm-1_per_GPa": 4.6, "kinetic_energy_and_motion": "Al 72%, O 27%; stretches Al–O"}, {"frequency_cm-1": 617, "symmetry": "E", "allowed_in": "Raman", "gruneisen_parameter": 0.88, "slope_cm-1_per_GPa": 5.2, "kinetic_energy_and_motion": "Al 73%, O 26%; stretches Al–O"}, {"frequency_cm-1": 778, "symmetry": "A1", "allowed_in": "Raman", "gruneisen_parameter": 0.89, "slope_cm-1_per_GPa": 6.6, "kinetic_energy_and_motion": "O 72%, Al 28%; stretches Al–O"}, {"frequency_cm-1": 789, "symmetry": "T2", "allowed_in": "Raman and infrared", "gruneisen_parameter": 0.95, "slope_cm-1_per_GPa": 7.1, "kinetic_energy_and_motion": "O 58%, Al 42%; stretches Al–O"}, {"frequency_cm-1": 812, "symmetry": "T1", "allowed_in": "neither Raman nor infrared", "gruneisen_parameter": 0.95, "slope_cm-1_per_GPa": 7.3, "kinetic_energy_and_motion": "O 62%, Al 37%; stretches Al–O"}, {"frequency_cm-1": 822, "symmetry": "T1", "allowed_in": "neither Raman nor infrared", "gruneisen_parameter": 1.25, "slope_cm-1_per_GPa": 9.8, "kinetic_energy_and_motion": "O 75%, Al 25%; stretches Al–O"}, {"frequency_cm-1": 823, "symmetry": "T2", "allowed_in": "Raman and infrared", "gruneisen_parameter": 1.26, "slope_cm-1_per_GPa": 9.9, "kinetic_energy_and_motion": "O 75%, Al 25%; stretches Al–O"}, {"frequency_cm-1": 839, "symmetry": "T2", "allowed_in": "Raman and infrared", "gruneisen_parameter": 1.2, "slope_cm-1_per_GPa": 9.6, "kinetic_energy_and_motion": "O 73%, Al 27%; stretches Al–O"}, {"frequency_cm-1": 844, "symmetry": "A2", "allowed_in": "neither Raman nor infrared", "gruneisen_parameter": 0.93, "slope_cm-1_per_GPa": 7.5, "kinetic_energy_and_motion": "O 54%, Al 46%; stretches Al–O"}, {"frequency_cm-1": 851, "symmetry": "E", "allowed_in": "Raman", "gruneisen_parameter": 1.16, "slope_cm-1_per_GPa": 9.4, "kinetic_energy_and_motion": "O 72%, Al 28%; stretches Al–O"}, {"frequency_cm-1": 869, "symmetry": "E", "allowed_in": "Raman", "gruneisen_parameter": 0.92, "slope_cm-1_per_GPa": 7.6, "kinetic_energy_and_motion": "O 87%; stretches Al–O"}, {"frequency_cm-1": 871, "symmetry": "T1", "allowed_in": "neither Raman nor infrared", "gruneisen_parameter": 1.02, "slope_cm-1_per_GPa": 8.4, "kinetic_energy_and_motion": "O 75%, Al 24%; stretches Al–O"}, {"frequency_cm-1": 885, "symmetry": "T1", "allowed_in": "neither Raman nor infrared", "gruneisen_parameter": 0.97, "slope_cm-1_per_GPa": 8.2, "kinetic_energy_and_motion": "O 86%; stretches Al–O"}, {"frequency_cm-1": 887, "symmetry": "A1", "allowed_in": "Raman", "gruneisen_parameter": 0.93, "slope_cm-1_per_GPa": 7.9, "kinetic_energy_and_motion": "O 87%; stretches Al–O"}, {"frequency_cm-1": 914, "symmetry": "T2", "allowed_in": "Raman and infrared", "gruneisen_parameter": 1.02, "slope_cm-1_per_GPa": 8.9, "kinetic_energy_and_motion": "O 76%, Al 24%; stretches Al–O"}, {"frequency_cm-1": 922, "symmetry": "A2", "allowed_in": "neither Raman nor infrared", "gruneisen_parameter": 0.96, "slope_cm-1_per_GPa": 8.5, "kinetic_energy_and_motion": "O 75%, Al 25%; stretches Al–O"}], "bulk_modulus_GPa": 105}, "structure": {"cell": {"a": 11.996}, "sites": [["Ca", "24d", 0.1119, 0, 0.25], ["Al", "12a", 0.375, 0, 0.25], ["Al", "16c", 0.233, 0.233, 0.233], ["O", "16c", 0.0661, 0.0661, 0.0661], ["O", "48e", 0.0353, 0.0558, 0.65]], "relaxed_in": "r²SCAN", "starting_structure": "a calculated one from the Materials Project"}, "ground_state": {"method": "r²SCAN", "program": "dft", "energy_above_hull_meV_per_atom": 0, "magnetic_order": "none"}, "notes_on_the_results": {"notes": ["If it's really a metal, free electrons largely hide the infrared lines.", "A separate calculation of its harmonic spectrum, by frozen waves, found no imaginary mode at its own wavevectors.", "The remaining notes are on the crystal's structure and ground state.", "The ground state's Fermi level lies about 0.9 eV above a gap of about 4.0 eV, with 2 electrons between them for every 58 atoms."]}, "run_times": {"this_property": ["r²SCAN relaxation in a fixed cell, 3 runs (58 atoms, 5×5×5 k-mesh): from 57 s (3 steps) to 82 s (4 steps) on 16 vCPUs (AMD EPYC), summing to 3.4 min.", "r²SCAN DFPT Γ-point phonons with their ground state, 3 runs (58 atoms, 5×5×5 k-mesh): 92 min to 1.8 h each on 32 vCPUs (AMD EPYC), summing to 5.0 h.", "Together these used 160 vCPU-hours."]}}